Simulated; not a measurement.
{"formula": "TlAgPb2Cl6", "space_group": "R3", "property": "spin–orbit splittings at the band edges", "method": {"name": "r²SCAN with spin–orbit coupling", "program": "dft", "known_error": "In our tests on 11 semiconductors with no atom heavier than tellurium, r²SCAN's split-off energies were typically 5% under the measured ones (in Carrier and Wei, arXiv:cond-mat/0403409), while its gaps are usually too narrow, and its spin splittings have had only one test against measurement (Sakano et al., arXiv:1205.3005)."}, "notes": ["The bands, and so the gap, were made self-consistent with spin–orbit coupling, with no atom moved.", "The ground state's gap with the coupling is from another run, whose band edges were sought in another way.", "Coordinates of k are in the reciprocal axes of the conventional cell.", "The remaining notes are on the crystal's structure and ground state.", "r²SCAN+rVV10 puts Cu's and Ag's filled d levels too high, so such a compound's gap is typically 1 to 2 eV too narrow, and can close.", "With spin–orbit coupling a gap in r²SCAN+rVV10 is usually too narrow, so it needn't be nearer the real one than the gap without."], "structure": {"cell": {"a": 7.45, "c": 18.708}, "sites": [["Tl", "3a", 0, 0, 0], ["Ag", "3a", 0, 0, 0.4829], ["Pb", "3a", 0, 0, 0.2714], ["Pb", "3a", 0, 0, 0.7833], ["Cl", "9b", 0.0361, 0.3459, 0.5433], ["Cl", "9b", 0.0353, 0.6191, 0.0418]], "relaxed_in": "r²SCAN+rVV10", "starting_structure": "a calculated one from the Alexandria database"}, "values": {"r²SCAN_gap_without_the_coupling_eV": 3.58, "r²SCAN_gap_with_the_coupling_eV": 2.66, "valence_top_at": "near k = (0.04, 0, 0.04)", "conduction_bottom_at": "near k = (0.17, −0.08, 0.25)", "valence_spin_splitting_meV": 9, "valence_spin_splitting_coefficient_α_eV_Å": 0.11, "conduction_spin_splitting_meV": 380, "conduction_spin_splitting_coefficient_α_eV_Å": 1.3}, "ground_state": {"method": "r²SCAN+rVV10", "program": "dft", "energy_above_hull_meV_per_atom": 81, "magnetic_order": "none"}, "notes_on_the_results": {"notes": ["Without the coupling, the valence edge at Γ has three levels within 127 meV. With it, the second pair of levels there lies 137 meV lower than the first, and the third 147 meV lower. The closest fit to one threefold level has a split-off energy of 23 meV. That doesn't count as a value, since the fit misses one of the levels by 8.8 meV.", "Without the coupling, the conduction edge isn't a threefold level that lies clear of the other bands, so it gets no split-off energy.", "Spins at the valence edge: the band's two branches lie 9.1 meV apart. The edge lies 0.043 Å⁻¹ from Γ, where time reversal makes them meet, and 1.2 meV higher than the band there. Near Γ they part by 2αk, with a linear coefficient α of 0.11 eV Å across [0 0 1] and under 0.05 along it. The spins point towards the point or away from it, in a radial pattern. Their component along any one axis makes up at most 48% of their squared length, with each direction of k weighted by its splitting squared. Rashba's pattern makes up 0% of the spins' squared length, with the same weights.", "Spins at the conduction edge: the band's two branches lie 375 meV apart. The edge lies 0.164 Å⁻¹ from Γ, where time reversal makes them meet, and 91 meV lower than the band there. Near Γ they part by 2αk, with a linear coefficient α of 1.32 eV Å across [0 0 1] and 1.05 along it. The spins mix Rashba's pattern with a radial one. Their component along any one axis makes up at most 34% of their squared length, with each direction of k weighted by its splitting squared. Rashba's pattern makes up 60% of the spins' squared length, with the same weights."]}, "run_times": {"this_property": ["r²SCAN single point, 2 runs (10 atoms): 10 s (3×3×3 k-mesh) and 21 s (5×5×5 k-mesh) on 4 vCPUs (Intel Xeon).", "r²SCAN single point with band energies, 4 runs (10 atoms, 3×3×3 k-mesh): from 17 s (bands at 15 k-points) to 28 s (bands at 41 k-points) on 4 vCPUs (Intel Xeon), summing to 98 s.", "r²SCAN+SOC single point with band energies (10 atoms, 3×3×3 k-mesh, with a search for the band edges over many further k-points): 28 s on 16 vCPUs (Intel Xeon).", "Together these used 16 vCPU-minutes."]}}